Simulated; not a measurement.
{"formula": "C8H24Cl2N2O", "space_group": "C2/c", "property": "orbital make-up of the electronic states", "method": {"name": "r²SCAN+rVV10, with Löwdin's projections of the states", "program": "our DFT code", "known_error": "In our tests on 61 crystals, our DFT code and VASP agreed within 0.05 eV on a centre and 1 point on a share nine times in ten, but another choice of orbitals often changes a share by 10 to 60% of itself, and typically moves a centre by 0.1 eV, or by 0.3 for an early metal's d and 0.7 for a metal's p."}, "notes": ["Our DFT code projects the states on free atoms' orbitals, made orthogonal by Löwdin's method, and our own script averages over energy, so counts and shares are approximate.", "A shell's centre is the mean energy of the middle 80% of its filled states, over all its element's atoms, and its marks are the means around their 10% and 90% points. Its count includes its share of the bonds, so a formally empty shell has one too.", "What a shell has below the lowest energy that is counted, as in the 2s bands of N, O and F, is left out, so its count can be short.", "Energies are from the valence-band top, and states are counted down to −12 eV. A shell may have gaps between its marks, so its centre is a mean and needn't be a level. Weight in a distant band can pull a mark far out, and the centre too.", "The shares of the highest filled and the lowest empty state are means over any states that are degenerate with them. Those within 0.3 eV can differ, since a flatter band nearby can outweigh that state.", "The rest of the states lies in shells that aren't named, such as most elements' outer s, or in no orbital, as between the atoms.", "The remaining notes are on the crystal's structure and ground state.", "In a crystal of molecules, the gap in r²SCAN+rVV10 was typically 35 to 45% narrower than by G₀W₀ in our tests."], "values": {"filled_shells": {"C 2p": {"electrons_per_atom": 3.1, "centre_eV": -3.98, "lower_mark_eV": -8.1, "upper_mark_eV": -1.6}, "H 1s": {"electrons_per_atom": 0.6, "centre_eV": -4.84, "lower_mark_eV": -9.4, "upper_mark_eV": -1.7}, "O 2p": {"electrons_per_atom": 5.0, "centre_eV": -3.48, "lower_mark_eV": -6.8, "upper_mark_eV": -1.0}, "N 2p": {"electrons_per_atom": 4.0, "centre_eV": -6.84, "lower_mark_eV": -9.0, "upper_mark_eV": -3.5}, "Cl 3p": {"electrons_per_atom": 5.7, "centre_eV": -0.37, "lower_mark_eV": -1.0, "upper_mark_eV": -0.1}}, "shares_within_0.3_eV_of_the_valence_band_top_percent": {"Cl 3p": 92, "C 2p": 3, "N 2p": 2, "H 1s": 1, "O 2p": 1, "the rest": 1}, "shares_within_0.3_eV_of_the_conduction_band_bottom_percent": {"H 1s": 43, "C 2p": 18, "N 2p": 1, "Cl 3p": 1, "the rest": 37}, "shares_of_the_highest_filled_state_percent": {"Cl 3p": 92, "C 2p": 4, "N 2p": 1, "H 1s": 1, "the rest": 1}, "shares_of_the_lowest_empty_state_percent": {"H 1s": 50, "C 2p": 11, "N 2p": 1, "O 2p": 1, "Cl 3p": 1, "the rest": 37}}, "structure": {"cell": {"a": 23.575, "b": 4.94, "c": 10.844, "beta": 101.74}, "sites": [["C", "8f", 0.1297, 0.1746, 0.193], ["C", "8f", 0.1529, 0.0815, 0.7624], ["C", "8f", 0.2046, 0.0247, 0.8685], ["C", "8f", 0.2273, 0.2794, 0.941], ["H", "8f", 0.0218, 0.3252, 0.8131], ["H", "8f", 0.0425, 0.0723, 0.1785], ["H", "8f", 0.0544, 0.306, 0.0719], ["H", "8f", 0.0687, -0.0225, 0.055], ["H", "8f", 0.1186, 0.1726, 0.8035], ["H", "8f", 0.1277, 0.3374, 0.2596], ["H", "8f", 0.156, 0.2402, 0.1264], ["H", "8f", 0.1639, 0.2298, 0.6959], ["H", "8f", 0.1911, 0.1214, 0.4331], ["H", "8f", 0.1907, 0.3894, 0.966], ["H", "8f", 0.2396, 0.0727, 0.3318], ["H", "8f", 0.2455, 0.4171, 0.8797], ["O", "4e", 0, 0.7979, 0.25], ["N", "8f", 0.0697, 0.1326, 0.1204], ["Cl", "8f", 0.0673, 0.3637, 0.4381]], "relaxed_in": "r²SCAN+rVV10", "starting_structure": "a measured one from the Crystallography Open Database"}, "ground_state": {"method": "r²SCAN+rVV10", "program": "our DFT code", "energy_above_hull_meV_per_atom": 53, "magnetic_order": "none"}, "notes_on_the_results": {"notes": ["The remaining notes are on the crystal's structure and ground state.", "Its volume ends 7% smaller than in the measured structure from which it began. The calculation leaves out thermal and zero-point expansion."]}, "run_times": {"this_property": ["Our DFT code, r²SCAN+rVV10 single point with density of states (74 atoms, 75 k-points, 864-point k-mesh for the density of states): 4.4 min on 16 vCPUs (Intel Xeon)."]}}